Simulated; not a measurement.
{"series": "Ions by the loss of NH2 from Ge(NH2)X3, in the gas", "what_changes": "the ligand X", "about": "These values are gathered from the members' own records, and the series may have further members that aren't given here. A pair of members is compared in the methods that have both. The methods disagree on it if two put it in opposite orders, each by more than any stated margin, and it's otherwise too close to tell if one is within that margin. Signs are counted likewise. A percentage is null where the mean size is within the margin. Agreement between methods doesn't show that they're right.", "quantities": [{"quantity": "the threshold at 0 K of dissociative attachment, with the electron on what is lost, in eV", "methods_and_checks": ["A threshold is the least energy that an electron has to bring for the parts at rest, with no barrier or resonance calculated, and a negative one means that the step gives out energy. Single points in PySCF, in a triple-zeta basis with diffuse functions (quadruple zeta for CCSD(T)), on ωB97X-D3(BJ) structures, with a shared spin–orbit shift and, unless the value is vertical, zero-point energy. A member may never have been made. Each ion has the lowest form that any start reached. Other isomers weren't searched for, and may lie lower. Thresholds of attachment aren't checked against measurements."], "members": [{"member": "e⁻ + GeH3(NH2) → GeH3 + NH2⁻ (X = H)", "ωB97M-V": 2.85, "PBE0-D3(BJ)": 2.89, "r²SCAN-D4": 2.78, "B2GP-PLYP-D3(BJ)": 2.89, "CCSD(T)": 2.84}, {"member": "e⁻ + GeMe3(NH2) → GeMe3 + NH2⁻ (X = Me)", "ωB97M-V": 3.12, "PBE0-D3(BJ)": 3.12, "r²SCAN-D4": 3.02, "B2GP-PLYP-D3(BJ)": 3.13, "CCSD(T)": 3.13}, {"member": "e⁻ + GeF3(NH2) → GeF3 + NH2⁻ (X = F)", "ωB97M-V": 3.15, "PBE0-D3(BJ)": 3.19, "r²SCAN-D4": 3.07, "B2GP-PLYP-D3(BJ)": 3.22, "CCSD(T)": 3.27}, {"member": "e⁻ + GeCl3(NH2) → GeCl3 + NH2⁻ (X = Cl)", "ωB97M-V": 2.87, "PBE0-D3(BJ)": 2.87, "r²SCAN-D4": 2.75, "B2GP-PLYP-D3(BJ)": 2.9, "CCSD(T)": 2.93}], "agreement": {"margin": 0.05, "all methods": {"on_each_member's_sign": {"agree": 4, "disagree": 0}, "on_each_pair's_order": {"agree": 4, "disagree": 0, "too_close_to_tell": 2}}, "PBE0-D3(BJ) against ωB97M-V": {"on_each_member's_sign": {"agree": 4, "disagree": 0}, "on_each_pair's_order": {"agree": 4, "disagree": 0, "too_close_to_tell": 2}, "mean_difference": 0.02, "mean_absolute_difference_as_percent_of_the_mean_size": 0.7, "mean_absolute_difference_in_changes_between_members_as_percent_of_their_mean_size": 13.9}, "r²SCAN-D4 against ωB97M-V": {"on_each_member's_sign": {"agree": 4, "disagree": 0}, "on_each_pair's_order": {"agree": 4, "disagree": 0, "too_close_to_tell": 2}, "mean_difference": -0.0925, "mean_absolute_difference_as_percent_of_the_mean_size": 3.1, "mean_absolute_difference_in_changes_between_members_as_percent_of_their_mean_size": 14.8}, "B2GP-PLYP-D3(BJ) against ωB97M-V": {"on_each_member's_sign": {"agree": 4, "disagree": 0}, "on_each_pair's_order": {"agree": 4, "disagree": 0, "too_close_to_tell": 2}, "mean_difference": 0.0375, "mean_absolute_difference_as_percent_of_the_mean_size": 1.3, "mean_absolute_difference_in_changes_between_members_as_percent_of_their_mean_size": 16.5}, "CCSD(T) against ωB97M-V": {"on_each_member's_sign": {"agree": 4, "disagree": 0}, "on_each_pair's_order": {"agree": 4, "disagree": 0, "too_close_to_tell": 2}, "mean_difference": 0.045, "mean_absolute_difference_as_percent_of_the_mean_size": 1.7, "mean_absolute_difference_in_changes_between_members_as_percent_of_their_mean_size": 38.3}}}, {"quantity": "the threshold at 0 K of dissociative ionisation, in eV", "methods_and_checks": ["A threshold is the least energy that an electron has to bring for the parts at rest, with no barrier or resonance calculated, and a negative one means that the step gives out energy. Single points in PySCF, in a triple-zeta basis with diffuse functions (quadruple zeta for CCSD(T)), on ωB97X-D3(BJ) structures, with a shared spin–orbit shift and, unless the value is vertical, zero-point energy. A member may never have been made. Each ion has the lowest form that any start reached. Other isomers weren't searched for, and may lie lower. The check that follows covers only the members that are marked as within it. On 16 measured thresholds of dissociative ionisation (of halomethanes, three hydrides and three carbonyls), ωB97M-V is off by a mean of 0.25 eV (2.1%), which passes the limit of 3% that was set beforehand, as do its trends."], "members": [{"member": "e⁻ + GeH3(NH2) → GeH3⁺ + NH2 + 2 e⁻ (X = H)", "ωB97M-V": 11.42, "PBE0-D3(BJ)": 11.44, "r²SCAN-D4": 11.46, "B2GP-PLYP-D3(BJ)": 11.44, "CCSD(T)": 11.54}, {"member": "e⁻ + GeMe3(NH2) → GeMe3⁺ + NH2 + 2 e⁻ (X = Me)", "ωB97M-V": 10.02, "PBE0-D3(BJ)": 9.93, "r²SCAN-D4": 9.91, "B2GP-PLYP-D3(BJ)": 10.03, "CCSD(T)": 10.18}, {"member": "e⁻ + GeF3(NH2) → GeF3⁺ + NH2 + 2 e⁻ (X = F)", "ωB97M-V": 13.94, "PBE0-D3(BJ)": 13.88, "r²SCAN-D4": 13.8, "B2GP-PLYP-D3(BJ)": 13.95, "CCSD(T)": 14.02}, {"member": "e⁻ + GeCl3(NH2) → GeCl3⁺ + NH2 + 2 e⁻ (X = Cl)", "ωB97M-V": 12.02, "PBE0-D3(BJ)": 11.94, "r²SCAN-D4": 11.88, "B2GP-PLYP-D3(BJ)": 12.01, "CCSD(T)": 12.09}], "agreement": {"margin": 0.05, "all methods": {"on_each_member's_sign": {"agree": 4, "disagree": 0}, "on_each_pair's_order": {"agree": 6, "disagree": 0}}, "PBE0-D3(BJ) against ωB97M-V": {"on_each_member's_sign": {"agree": 4, "disagree": 0}, "on_each_pair's_order": {"agree": 6, "disagree": 0}, "mean_difference": -0.0525, "mean_absolute_difference_as_percent_of_the_mean_size": 0.5, "mean_absolute_difference_in_changes_between_members_as_percent_of_their_mean_size": 2.8}, "r²SCAN-D4 against ωB97M-V": {"on_each_member's_sign": {"agree": 4, "disagree": 0}, "on_each_pair's_order": {"agree": 6, "disagree": 0}, "mean_difference": -0.0875, "mean_absolute_difference_as_percent_of_the_mean_size": 0.9, "mean_absolute_difference_in_changes_between_members_as_percent_of_their_mean_size": 4.6}, "B2GP-PLYP-D3(BJ) against ωB97M-V": {"on_each_member's_sign": {"agree": 4, "disagree": 0}, "on_each_pair's_order": {"agree": 6, "disagree": 0}, "mean_difference": 0.0075, "mean_absolute_difference_as_percent_of_the_mean_size": 0.1, "mean_absolute_difference_in_changes_between_members_as_percent_of_their_mean_size": 0.7}, "CCSD(T) against ωB97M-V": {"on_each_member's_sign": {"agree": 4, "disagree": 0}, "on_each_pair's_order": {"agree": 6, "disagree": 0}, "mean_difference": 0.107, "mean_absolute_difference_as_percent_of_the_mean_size": 0.9, "mean_absolute_difference_in_changes_between_members_as_percent_of_their_mean_size": 2.5}}}, {"quantity": "the threshold at 0 K of dissociative attachment, with the electron on what remains, in eV", "methods_and_checks": ["A threshold is the least energy that an electron has to bring for the parts at rest, with no barrier or resonance calculated, and a negative one means that the step gives out energy. Single points in PySCF, in a triple-zeta basis with diffuse functions (quadruple zeta for CCSD(T)), on ωB97X-D3(BJ) structures, with a shared spin–orbit shift and, unless the value is vertical, zero-point energy. A member may never have been made. Each ion has the lowest form that any start reached. Other isomers weren't searched for, and may lie lower. Thresholds of attachment aren't checked against measurements."], "members": [{"member": "e⁻ + GeH3(NH2) → GeH3⁻ + NH2 (X = H)", "ωB97M-V": 1.89, "PBE0-D3(BJ)": 1.86, "r²SCAN-D4": 1.73, "B2GP-PLYP-D3(BJ)": 2.01, "CCSD(T)": 1.95}, {"member": "e⁻ + GeMe3(NH2) → GeMe3⁻ + NH2 (X = Me)", "ωB97M-V": 2.57, "PBE0-D3(BJ)": 2.56, "r²SCAN-D4": 2.42, "B2GP-PLYP-D3(BJ)": 2.62, "CCSD(T)": 2.59}, {"member": "e⁻ + GeF3(NH2) → GeF3⁻ + NH2 (X = F)", "ωB97M-V": 0.01, "PBE0-D3(BJ)": 0.07, "r²SCAN-D4": -0.01, "B2GP-PLYP-D3(BJ)": 0.13, "CCSD(T)": 0.22}, {"member": "e⁻ + GeCl3(NH2) → GeCl3⁻ + NH2 (X = Cl)", "ωB97M-V": -0.34, "PBE0-D3(BJ)": -0.32, "r²SCAN-D4": -0.43, "B2GP-PLYP-D3(BJ)": -0.26, "CCSD(T)": -0.19}], "agreement": {"margin": 0.05, "all methods": {"on_each_member's_sign": {"agree": 3, "disagree": 0, "too_close_to_tell": 1}, "on_each_pair's_order": {"agree": 6, "disagree": 0}}, "PBE0-D3(BJ) against ωB97M-V": {"on_each_member's_sign": {"agree": 3, "disagree": 0, "too_close_to_tell": 1}, "on_each_pair's_order": {"agree": 6, "disagree": 0}, "mean_difference": 0.01, "mean_absolute_difference_as_percent_of_the_mean_size": 2.5, "mean_absolute_difference_in_changes_between_members_as_percent_of_their_mean_size": 2.8}, "r²SCAN-D4 against ωB97M-V": {"on_each_member's_sign": {"agree": 3, "disagree": 0, "too_close_to_tell": 1}, "on_each_pair's_order": {"agree": 6, "disagree": 0}, "mean_difference": -0.105, "mean_absolute_difference_as_percent_of_the_mean_size": 8.7, "mean_absolute_difference_in_changes_between_members_as_percent_of_their_mean_size": 4.5}, "B2GP-PLYP-D3(BJ) against ωB97M-V": {"on_each_member's_sign": {"agree": 3, "disagree": 0, "too_close_to_tell": 1}, "on_each_pair's_order": {"agree": 6, "disagree": 0}, "mean_difference": 0.0925, "mean_absolute_difference_as_percent_of_the_mean_size": 7.7, "mean_absolute_difference_in_changes_between_members_as_percent_of_their_mean_size": 2.4}, "CCSD(T) against ωB97M-V": {"on_each_member's_sign": {"agree": 3, "disagree": 0, "too_close_to_tell": 1}, "on_each_pair's_order": {"agree": 6, "disagree": 0}, "mean_difference": 0.11, "mean_absolute_difference_as_percent_of_the_mean_size": 9.1, "mean_absolute_difference_in_changes_between_members_as_percent_of_their_mean_size": 6.2}}}]}